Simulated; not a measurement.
{"formula": "Na3Sn4Cl12", "space_group": "Im-3", "property": "electric field gradients and quadrupole couplings", "method": {"name": "r²SCAN+rVV10", "program": "dft", "known_error": "In our tests on 74 crystals, 83 quadrupole couplings of various elements lay typically 10% from the measured ones, and within 25% four times in five, though small ones can be far off."}, "notes": ["The gradients are for atoms at rest. Vzz is the tensor's principal value of largest size. A coupling is the size of eQVzz/h, for the isotope's tabulated quadrupole moment Q (Stone, IAEA, INDC(NDS)-0833, 2021).", "Spin–orbit coupling is left out, which can move the gradients at and beside Sn. In our tests it moved some heavy elements' by next to nothing, and Bi's in Bi₂Se₃ by over half."], "caution": "Some of these results are doubtful; see the notes after them.", "values": {"sites": {"Na": {"Vzz_1e21_V_per_m2": 1.57, "asymmetry": 0.01, "isotope": "23Na", "quadrupole_coupling_size_MHz": 3.95, "highest_NQR_line_MHz": 1.97}, "Sn": {"Vzz_1e21_V_per_m2": 1.79, "asymmetry": 0.0}, "Cl": {"Vzz_1e21_V_per_m2": 11.8, "asymmetry": 0.39, "Vzz_axis": "along ⟨100⟩", "isotope": "35Cl", "quadrupole_coupling_size_MHz": 23.3, "highest_NQR_line_MHz": 11.9}}}, "structure": {"cell": {"a": 10.366}, "sites": [["Na", "6b", 0, 0.5, 0.5], ["Sn", "8c", 0.25, 0.25, 0.25], ["Cl", "24g", 0, 0.1875, 0.3124]], "relaxed_in": "r²SCAN+rVV10", "starting_structure": "a calculated one from the Alexandria database"}, "ground_state": {"method": "r²SCAN+rVV10", "program": "dft", "energy_above_hull_meV_per_atom": 105, "magnetic_order": "none"}, "notes_on_the_results": {"notes": ["By Löwdin's projections, Cl's p orbital along the axis of Vzz holds 1.67 electrons, and the two across it 1.92 each on average. These counts move charge from anions to cations, so they compare only between sites with like neighbours, and to about 0.03 electron. In our tests such counts followed large changes of a gradient, but not always those of about 10%.", "At Na and Sn, a coarser mesh of k-points may change the gradient by up to a quarter, or by 0.04 × 10²¹ V/m² where it is small.", "The remaining notes are on the crystal's structure and ground state.", "In our runs, under 1% of the halogen-rich crystals that began from a measured structure were metals without moments. So the real crystal may distort, split its valences or take moments, and have a gap, though HSE06 seldom opened one in such a metal's own structure."]}, "run_times": {"this_property": ["r²SCAN+rVV10 single point with electric field gradients, 2 runs (19 atoms): 15 s (6×6×6 k-mesh) and 18 s (7×7×7 k-mesh) on 16 vCPUs (Intel Xeon).", "r²SCAN+rVV10 single point (19 atoms, 6×6×6 k-mesh): 10 s on 16 vCPUs (AMD EPYC).", "Together these used 11 vCPU-minutes."]}}